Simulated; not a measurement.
{"formula": "CaBiSc2O6", "space_group": "R3", "property": "a calculation that gave no result", "of": {"calculation": "magnetocrystalline anisotropy", "settings": {"functional": "r2SCAN", "self-consistent": false}}, "method": {"name": "magnetocrystalline anisotropy, for the crystal as relaxed in r²SCAN", "program": "dft"}, "notes": ["The remaining notes are on the crystal's structure and ground state.", "r²SCAN can choose the wrong magnetic order, or give one to a crystal that really has none."], "caution": "The crystal's structure or ground state is in some doubt; see the notes after the results.", "structure": {"cell": {"a": 5.605, "c": 14.448}, "sites": [["Ca", "3a", 0, 0, 0], ["Bi", "3a", 0, 0, 0.4902], ["Sc", "3a", 0, 0, 0.2765], ["Sc", "3a", 0, 0, 0.7768], ["O", "9b", 0.017, 0.3915, 0.5414], ["O", "9b", 0.0265, 0.6162, 0.0457]], "relaxed_in": "r²SCAN", "starting_structure": "a calculated one from the Alexandria database"}, "ground_state": {"method": "r²SCAN", "program": "dft", "energy_above_hull_meV_per_atom": 76, "magnetic_order": "antiferromagnetic", "kind_of_order_is_decided_in_this_method": false}, "notes_on_the_results": {"notes": ["The anisotropy is not settled, since the spins' response to spin–orbit coupling could not be solved in second variation. Self-consistent runs, which don't need that response, weren't made.", "The remaining notes are on the crystal's structure and ground state.", "The magnetic order is undecided, since the lowest states are too close to rank with confidence.", "The gap depends on the order: in r²SCAN and on the same k-points, another state, with a net moment of 1.0 μB per formula unit, has a gap that is 0.30 eV narrower.", "Where a spin is spread over several atoms, as here, the gap in r²SCAN was typically about half of HSE06's in our tests.", "By the formula's charges, its Bi has a partly filled s shell, so in the real crystal those ions may split into two valences, and have no moments. In our tests the lowest forms of BaBiO₃, SrBiO₃ and BiO₂ had two Bi sites and no moments."]}, "run_times": {"this_calculation": ["r²SCAN single point with force-theorem magnetic anisotropy, stopped by an error (20 atoms, 64 k-points, spin-polarised): 50 s on 16 vCPUs (AMD EPYC).", "r²SCAN single point (20 atoms, 64 k-points, spin-polarised): 25 s on 4 vCPUs (AMD EPYC).", "pymatgen, Ewald sums of magnetic dipoles: 2 s on 4 vCPUs (AMD EPYC).", "Together these used 15 vCPU-minutes."]}}